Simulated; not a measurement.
{"formula": "Sr2FeZrO6", "space_group": "Fm-3m", "property": "magnetic ordering temperature, exchange couplings and magnons", "method": {"name": "r²SCAN linear response, with a classical Monte Carlo", "program": "The DFT code and UppASD 6.0.2"}, "notes": ["The spins are turned slightly, with all the electrons free to relax, and the energy is mapped on E = −Σ J e·e over pairs of unit vectors, so a positive J favours parallel spins.", "The response leaves out the U with which the crystal was relaxed.", "The Curie–Weiss temperature is much rougher than an ordering temperature, and can have the wrong sign where couplings compete.", "A coupling's neighbours are the number of such pairs that an atom of its first site has, on average.", "The remaining notes are on the crystal's structure and ground state.", "r²SCAN+U can choose the wrong magnetic order, or give one to a crystal that really has none."], "caution": "Some of these results are doubtful; see the notes after them.", "values": {"neel_temperature_K": 362, "mean_field_temperature_K": 489, "curie_weiss_temperature_K": 369, "model_keeps_the_order": true, "magnon_bandwidth_meV": 123, "fastest_magnon_speed_km_per_s": 16, "mean_spins_with_what_they_induce_μB": {"Fe": 3.99}, "chief_couplings": [{"pair": "Fe–Fe", "distance_Å": 5.65, "neighbours": 12, "spins": "67% opposed", "J_meV": -1.9}, {"pair": "Fe–Fe", "distance_Å": 7.99, "neighbours": 6, "spins": "parallel", "J_meV": 19.8}, {"pair": "Fe–Fe", "distance_Å": 11.3, "neighbours": 12, "spins": "parallel", "J_meV": -0.03}]}, "structure": {"cell": {"a": 7.987}, "sites": [["Sr", "8c", 0.25, 0.25, 0.25], ["Fe", "4a", 0, 0, 0], ["Zr", "4b", 0.5, 0.5, 0.5], ["O", "24e", 0.2422, 0, 0]], "relaxed_in": "r²SCAN+U (U = 2.5 eV on Fe)", "starting_structure": "a calculated one from the Materials Project"}, "ground_state": {"method": "r²SCAN+U", "program": "dft", "energy_above_hull_meV_per_atom": 53, "magnetic_order": "antiferromagnetic"}, "notes_on_the_results": {"notes": ["An oxide or a halide without a gap is often a false metal, whose couplings can be far from the real crystal's.", "In this calculation it is a metal.", "All of one atom's couplings add up to: Fe +126 meV. In such a sum each counts as positive where it favours this order. The model fades them out between 12 and 24 Å, and each sum is of the faded ones, though the chief couplings are given whole. In the model, parallel spins lie 15 meV per spin above this order, with the structure held.", "In the model this order is stable against every small turn, so no spiral, canting or other order lies lower. But the DFT code, with all the couplings that its k-mesh gives and none faded out, warned that the order is unstable. So it is doubtful that the order holds, though the model keeps it.", "The magnons are from linear spin-wave theory without anisotropy. The higher magnons would be broadened by the electrons' spin flips.", "The response is on a k-mesh of 567 points, with a smearing of 0.1 eV.", "A metal's distant couplings converge slowly. In our test on 142 metals of up to 16 atoms, by the force theorem, a k-mesh 1.5 times as fine, with the couplings faded out by 36 Å, changed the mean-field temperature by a median 1%. It changed those stiffnesses and magnon speeds that we would give as values by a median 3%, and one in ten by over 14%, and it reversed the order's stability against small turns in 9 of the metals.", "The remaining notes are on the crystal's structure and ground state.", "The Fe ions lie on a symmetry axis and, by a rough count from the net moment, may have their d level partly filled, and no run started from a Jahn–Teller distortion that alternates from ion to ion. So r²SCAN+U could have missed a gap that needs such a distortion, or an order of the orbitals or charges.", "The crystal comes out as a metal with its U, which suits insulators: a U favours moments, and an order of charges or orbitals that would open a gap can be missed."]}, "run_times": {"this_property": ["r²SCAN single point (20 atoms, 64 k-points, spin-polarised, light settings): 31 s on 4 vCPUs (AMD EPYC).", "r²SCAN single point with exchange couplings (20 atoms, 567 k-points, spin-polarised): 4.8 min on 8 vCPUs (Intel Xeon).", "UppASD, classical Heisenberg Monte Carlo temperature scan with the model's ground state and spin waves (2 spins and 458 couplings per cell, supercells of some thousands of spins): 3.0 min on 2 vCPUs (AMD EPYC).", "Together these used 47 vCPU-minutes."]}}